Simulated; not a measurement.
{"formula": "Rb2RhAgH6", "space_group": "P-3m1", "property": "electric field gradients and quadrupole couplings", "method": {"name": "r²SCAN", "program": "dft", "known_error": "In our tests on 74 crystals, 83 quadrupole couplings of various elements lay typically 10% from the measured ones, and within 25% four times in five, though small ones can be far off."}, "notes": ["The gradients are for atoms at rest. Vzz is the tensor's principal value of largest size. A coupling is the size of eQVzz/h, for the isotope's tabulated quadrupole moment Q (Stone, IAEA, INDC(NDS)-0833, 2021).", "Our tests had no ²H.", "The remaining notes are on the crystal's structure and ground state.", "The gap in r²SCAN is typically 20 to 30% too narrow, by our tests."], "structure": {"cell": {"a": 5.972, "c": 5.306}, "sites": [["Rb", "2d", "1/3", "2/3", 0.2329], ["Rh", "1a", 0, 0, 0], ["Ag", "1b", 0, 0, 0.5], ["H", "6i", 0.133, 0.867, 0.8205]], "relaxed_in": "r²SCAN", "starting_structure": "a calculated one, made by putting other elements into a structure from the Materials Project or the Crystallography Open Database and relaxing it with the learned potential PET-OMat"}, "values": {"sites": {"Rb": {"Vzz_1e21_V_per_m2": 5.39, "asymmetry": 0.0, "Vzz_axis": "along c", "isotope": "87Rb", "quadrupole_coupling_size_MHz": 17.4, "highest_NQR_line_MHz": 8.7}, "Rh": {"Vzz_1e21_V_per_m2": 3.3, "asymmetry": 0.0}, "Ag": {"Vzz_1e21_V_per_m2": -21.0, "asymmetry": 0.0}, "H": {"Vzz_1e21_V_per_m2": 0.97, "asymmetry": 0.08, "isotope": "2H", "quadrupole_coupling_size_MHz": 0.067, "highest_NQR_line_MHz": 0.052}}}, "ground_state": {"method": "r²SCAN", "program": "dft", "energy_above_hull_meV_per_atom": 7, "magnetic_order": "none"}, "run_times": {"this_property": ["r²SCAN single point with electric field gradients (10 atoms, 336 k-points): 14 s on 4 vCPUs (Intel Xeon)."]}}